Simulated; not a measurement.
{"formula": "Rb2Ag2MgCl6", "space_group": "R-3m", "property": "refractive index and optical absorption", "method": {"name": "r²SCAN+rVV10 by independent particles, moved to HSE06's gap, without excitons, local fields, phonons or spin–orbit coupling", "program": "dft", "known_error": "In our tests on 54 crystals with direct gaps over 1.2 eV, it missed the refractive index measured below the gap by 3% on average, while Abbe numbers were about a quarter too high, and absorption near the edge was often only half the measured."}, "notes": ["The onsets rest on HSE06's gap, which is too narrow in such halides, and leave out excitons, which lower a real edge and so take back part of that error. In our tests on five, that gap lay from 1.5 eV under the measured edge of absorption to 0.3 above it.", "The remaining notes are on the crystal's structure and ground state.", "r²SCAN+rVV10 puts Cu's and Ag's filled d levels too high, so such a compound's gap is typically 1 to 2 eV too narrow, and can close."], "caution": "Some of these results are doubtful; see the notes after them.", "values": {"refractive_index_at_long_wavelengths": 1.72, "electronic_permittivity": 2.94, "refractive_index_at_589_nm": 1.75, "refractive_index_at_589_nm_by_polarisation": {"across c": 1.77, "along c": 1.71}, "birefringence_at_long_wavelengths": 0.05, "birefringence_at_589_nm": 0.059, "abbe_number": 33, "onset_of_direct_absorption_at_1_per_μm_eV": 4.14, "onset_above_band_gap_eV": 0.07, "onset_of_direct_absorption_at_10_per_μm_eV": 5.38, "direct_absorption_at_589_nm_per_μm": 0, "efficiency_of_an_ideal_solar_cell_0.5_μm_thick_by_direct_absorption_percent": 0.0}, "structure": {"cell": {"a": 7.616, "c": 18.362}, "sites": [["Rb", "6c", 0, 0, 0.2312], ["Ag", "6c", 0, 0, 0.4224], ["Mg", "3a", 0, 0, 0], ["Cl", "18h", 0.1479, 0.8521, 0.084]], "relaxed_in": "r²SCAN+rVV10", "starting_structure": "a calculated one from the Alexandria database"}, "ground_state": {"method": "r²SCAN+rVV10", "program": "dft", "energy_above_hull_meV_per_atom": 95, "magnetic_order": "none"}, "notes_on_the_results": {"notes": ["Every transition is moved up by 0.91 eV, which makes the least direct gap 4.08 eV, as in HSE06. That is also its band gap.", "The transition across r²SCAN+rVV10's least direct gap, at Γ, is forbidden or nearly so: its Kane energy 2|p|²/m is under 0.01 eV. The first transition at that point whose mean Kane energy is 1 eV or more lies 0.05 eV higher.", "Some polarisation reaches 1 per μm at 4.13 eV, and at 5.10 eV all of them do, a spread of 0.97 eV. By axis, it is first reached at 4.13 eV across c and 5.10 eV along c.", "Up to 11 eV, the mean ε₂, smoothed by 0.1 eV, has peaks of 1.4 at 6.2 eV, 3.3 at 8.9 eV and 3.7 at 10.1 eV.", "Spin–orbit coupling, which is left out, narrows the band gap by 0.07 eV, and may move the onsets by as much."]}, "run_times": {"this_property": ["HSE06 single point with band energies (11 atoms, 16 k-points, bands at 2 k-points): 17 s on 16 vCPUs (AMD EPYC).", "r²SCAN+rVV10 single point with independent-particle optics (11 atoms, 4×4×4 k-mesh, 109 bands, k·p interpolation between the k-points): 36 s on 4 vCPUs (Intel Xeon).", "r²SCAN+rVV10 single point with independent-particle optics (11 atoms, 4×4×4 k-mesh, 1 k-point for the optics, 24 empty bands): 21 s on 4 vCPUs (Intel Xeon).", "Together these used 8.3 vCPU-minutes."]}}